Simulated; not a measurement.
{"formula": "Mn5Rh6Zn", "space_group": "Immm", "property": "altermagnetism and spin splitting", "method": {"name": "r²SCAN", "program": "dft", "known_error": "Its classing of a given order agreed with a second analysis for all 137 antiferromagnets in our tests, so it is as sure as the calculated order and structure."}, "notes": ["These values belong to the calculated collinear order, which may well not be the real one, and another order would have others.", "The remaining notes are on the crystal's structure and ground state.", "r²SCAN can give a metal moments that are too large, or that the real one lacks, and can choose the wrong order.", "r²SCAN's large moments on Mn made several metals' volumes over 5% too large in our tests."], "structure": {"cell": {"a": 4.239, "b": 6.131, "c": 12.763}, "sites": [["Mn", "2a", 0, 0, 0], ["Mn", "4i", 0, 0, 0.334], ["Mn", "4j", 0.5, 0, 0.1655], ["Rh", "4h", 0, 0.2491, 0.5], ["Rh", "8l", 0, 0.2498, 0.168], ["Zn", "2d", 0.5, 0, 0.5]], "relaxed_in": "r²SCAN", "starting_structure": "a calculated one from the Alexandria database"}, "values": {"is_altermagnet": false, "largest_spin_moment_within_a_sphere_μB": 3.85}, "ground_state": {"method": "r²SCAN", "program": "dft", "energy_above_hull_meV_per_atom": 2, "magnetic_order": "antiferromagnetic"}, "notes_on_the_results": {"notes": ["In the calculated order, spins are parallel out to 2.99 Å, and opposed in all of the Mn2–Mn3 pairs at 3.02 Å and in none at 3.07 Å. An element's sites are numbered as they come in the structure. The real crystal's pattern can be another.", "It isn't an altermagnet, since a translation takes one spin's atoms to the other's, which makes the two spins' bands the same at every k-point. None of the orders that were searched is one."]}}